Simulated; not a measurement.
{"formula": "Ta2Te3", "space_group": "C2/m", "property": "optical response and colour of a metal", "method": {"name": "r²SCAN+rVV10", "program": "dft", "known_error": "In our tests on 21 metals, its reflectance near 633 nm missed the measured one by 4 percentage points in the median, but by 19 to 28 in copper, TiN and AuAl₂, and in an earlier test by 38 in VN."}, "notes": ["The spectrum is that of independent particles, without local fields or spin–orbit coupling. The free electrons' damping isn't calculated, but taken as 0.1 eV. The transitions between bands are smeared by 0.1 eV, and their lifetimes, which would smooth peaks and dips, are left out.", "A reflectance is a flat surface's at normal incidence, and the colour is that of its mirror reflection in daylight. They and ε are means over polarisations. The film is free-standing and has that mean ε, and the sunlight is AM1.5G. The sphere is far smaller than the wavelength, and a value for a range is a mean over photon energy. The dip is the lowest clear local minimum from 390 to 750 nm, and its place is only rough.", "Local fields would change ε most for light polarised perpendicular to its layers.", "The lowest plasmon is taken as the first energy at which ε₁ rises through zero with an ε₂ under 2, or under 5 if that zero is sharp. The strongest peak of energy loss can lie far higher. Over 8 eV ε₁ often grazes zero, so the plasmon can be many eV wide, and another zero could have counted. Its energy hasn't been tested against measurement."], "caution": "The crystal's structure or ground state is in some doubt; see the notes after the results.", "structure": {"cell": {"a": 14.675, "b": 3.518, "c": 12.292, "beta": 123.48}, "sites": [["Ta", "4i", 0.0835, 0, 0.1448], ["Ta", "4i", 0.2721, 0, 0.6117], ["Te", "4i", 0.0695, 0, 0.3611], ["Te", "4i", 0.3103, 0, 0.2878], ["Te", "4i", 0.3968, 0, 0.0277]], "relaxed_in": "r²SCAN+rVV10", "starting_structure": "a measured one from the Crystallography Open Database"}, "values": {"unscreened_plasma_energy_of_free_electrons_eV": 1.69, "least_unscreened_plasma_energy_over_polarisations_eV": 1.24, "polarisation_of_plasmon_and_onset": "in the direction in which the crystal conducts best", "lowest_plasmon_eV": 19.1, "interband_onset_eV": null, "reflectance_percent": {"450 nm": 35, "550 nm": 40, "633 nm": 41, "650 nm": 40}, "permittivity_at_633_nm": {"ε1": 9.4, "ε2": 13}, "dip_in_reflectance": {"wavelength_nm": 430, "reflectance_percent": 34}, "interband_ε2": {"0.5 eV": 11, "0.75 eV": 12, "1 eV": 11, "1.25 eV": 15, "1.5 eV": 13, "2 eV": 13, "3 eV": 8.7, "5 eV": 11}, "colour_CIELAB": {"L*": 69, "a*": -1, "b*": 6, "C*": 6}, "sunlight_absorbed_by_an_opaque_piece_percent": 60, "daylight_through_a_10_nm_film_percent": 36, "width_of_hyperbolic_range_eV": 0.0, "absorption_of_a_small_sphere_in_water_um2_per_um3": {"400 to 700 nm": 11, "700 to 1350 nm": 4.2}, "mean_interband_ε2_from_800_to_2500_nm": 12}, "ground_state": {"method": "r²SCAN+rVV10", "program": "dft", "energy_above_hull_meV_per_atom": 0, "magnetic_order": "none"}, "notes_on_the_results": {"notes": ["The free electrons' plasma energy is 1.69 eV (1.9 along b, 1.8 at 20° from a and 1.2 at 53° from c). The plasmon is given for light polarised in the direction in which the crystal conducts best. That polarisation's ε₁ first rises through zero at 0.42 eV, but with an ε₂ of 21 that is too damped to count as a plasmon. The lowest zero that is sharp, or has little loss, is the plasmon at 19.10 eV.", "Up to 8 eV, the mean ε₂ of the transitions between bands has local peaks of 16 at 1.4 eV and 13 at 4.5 eV. For light polarised in the direction in which the crystal conducts best, the ε₂ of the transitions between bands is already over 1 at 0.3 eV, the lowest energy that is looked at, so no onset is given. A clear window, in which it stays under 1 just above the plasmon, is looked for only where the plasmon lies under 5 eV.", "At 633 nm, by axis, ε is 6.2 + 14i nearly perpendicular to the ab plane, 9.9 + 4.3i at 7° from a and 12 + 21i along b. Depending on the polarisation, the reflectance runs from 29 to 49%, a contrast of 20 points.", "The absorption of a small sphere of it in water has no strong, clear peak between 0.5 and 5 eV, but rises to 36 μm² per μm³ by 5 eV. The sphere's plasmon needs ε₁ near −3.5 and a small ε₂.", "From 5.07 eV to 6.49 eV, ε₁ is negative for one polarisation and positive for another, and that is the widest of several such stretches. But to count as hyperbolic it has to be larger in size than ε₂ in both, and no such range is 0.05 eV wide. Within that stretch it comes nearest at 5.92 eV, where ε is −2.1 + 8.0i along b and 4.4 + 14i at 3° from a.", "The remaining notes are on the crystal's structure and ground state.", "Learned potentials relaxed some other structures of this formula and put them higher, and DFT didn't calculate them, so one may still be lower."]}, "run_times": {"this_property": ["r²SCAN+rVV10 single point with independent-particle optics (10 atoms, 240 k-points, 93 empty bands): 14 min on 16 vCPUs (AMD EPYC)."]}}